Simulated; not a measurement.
{"formula": "Mg2InSbN4", "space_group": "Pmn2_1", "property": "point defect", "of": {"defect": "C on N's site", "site": ["N", "2a", 0, 0.349, 0.1022]}, "method": {"name": "HSE06 supercell at one k-point, with the atoms held where r²SCAN left them after a search in PBEsol, and corrected for its size", "program": "VASP 6.6.1, with our DFT code for the band gap and the permittivities, and pydefect 0.10.1 for the correction", "known_error": "Only two deep acceptors' levels were checked, which were 0.06 and 0.13 eV deeper than measured."}, "notes": ["The remaining notes are on the crystal's structure and ground state.", "The gap in r²SCAN is typically 20 to 30% too narrow, by our tests."], "caution": "Some of these results are doubtful; see the notes after them.", "values": {"host_band_gap_eV": 2.24, "stable_charges": null, "transition_levels": [{"charges": "+3/+2", "above_valence_band_eV": 1.07, "below_conduction_band_eV": 1.18}, {"charges": "+2/0", "above_valence_band_eV": null, "below_conduction_band_eV": null}, {"charges": "0/-1", "above_valence_band_eV": 1.75, "below_conduction_band_eV": 0.49}]}, "structure": {"cell": {"a": 6.831, "b": 5.943, "c": 5.486}, "sites": [["Mg", "4b", 0.2492, 0.167, 0], ["In", "2a", 0, 0.3351, 0.4989], ["Sb", "2a", 0, 0.6701, 0.9952], ["N", "2a", 0, 0.349, 0.1022], ["N", "2a", 0, 0.6779, 0.632], ["N", "4b", 0.2355, 0.8337, 0.1177]], "relaxed_in": "r²SCAN", "starting_structure": "a calculated one from the Alexandria database"}, "ground_state": {"method": "r²SCAN", "program": "our DFT code", "energy_above_hull_meV_per_atom": 7, "magnetic_order": "none"}, "notes_on_the_results": {"notes": ["Charges from +3 to −1 were calculated, in a supercell of 64 atoms whose images lie 10.6 Å apart. There, at one mean-value k-point, away from Γ, VASP relaxed 20 defect structures with PBEsol, and then, with r²SCAN, the best at each charge that the defect held. A relaxation stops, often at its first step in the second functional, once it is predicted to gain under 4 meV more in the first or 8 meV in the second, and that gain is counted. One that runs out of steps may have up to 50 meV left. The size correction (after Kumagai and Oba) uses a static permittivity of 8.4 to 10.4 by axis. Of three sites it is on the one that is lowest at a charge of −1, by 0.02 and 0.13 eV in PBEsol. Its other charges were started only there, and on another site its levels may differ.", "VASP then ran HSE06 on five of the defect's structures and on the perfect cell, with the atoms held. Those are the states that were stable in r²SCAN or might become so, and the hybrid hasn't tested any other charge. The valence-band top is the perfect cell's highest level, moved by r²SCAN's step from its k-point to the true top, and the gap of 2.2 eV is HSE06's by our DFT code. These values leave out spin–orbit coupling, which hardly changes the ground state's gap.", "The study in r²SCAN has these doubts. The closed shell at a charge of +1 came out unstable beside a stable open one, from whose structure it wasn't started. So a lower form or spin of it may have been missed, and its energy and levels aren't settled. That charge may be the lowest in mid-gap, so the energy there isn't settled. The hybrid ran only on its structures, so a level beside a charge of +1 isn't settled here either.", "As the Fermi level rises through the gap, the defect's charge seems to go from +3 to +2, then 0, then −1. (+3/+2) lies 1.07 eV above the valence-band top and 1.18 eV below the conduction-band bottom. (+2/0) isn't settled, and came out 1.33 eV above the valence-band top and 0.91 eV below the conduction-band bottom. It takes more than one electron at once (negative U), and there the charge +1 lies 0.31 eV higher. (0/−1) lies 1.75 eV above the valence-band top and 0.49 eV below the conduction-band bottom.", "Counting from the valence-band top, the study from r²SCAN's energies, in the same gap, has (+3/+2) at 1.04 eV; (+2/0) at 1.24 eV; (0/−1) at 1.83 eV. Not all of that study's levels are settled.", "At a charge of −1, it has 1 Sb at 2.02 Å, 2 Mg at 2.11 Å and 1 In at 2.16 Å, where N had 1 Sb at 2.00 Å, 2 Mg at 2.09 Å and 1 In at 2.18 Å. At a charge of 0, with one unpaired electron and 62% of the atoms' spin on one C, it has 1 Sb at 2.07 Å, 2 Mg at 2.19 Å and 1 In at 2.19 Å, where N had 1 Sb at 2.00 Å, 2 Mg at 2.09 Å and 1 In at 2.18 Å. At a charge of +2, with one unpaired electron and 57% of the atoms' spin on one N and one Sb, it has 1 N at 1.20 Å, where N had 1 Sb at 2.00 Å, 2 Mg at 2.09 Å and 1 In at 2.18 Å (of which 2 Mg are now 3.82 Å away, 1 In is now 5.09 Å away and 1 Sb is now 2.32 Å away), and lies 2.8 Å off the site, and one N atom has moved 0.7 Å away from the defect's site. At a charge of +3, it has 1 N at 1.18 Å, where N had 1 Sb at 2.00 Å, 2 Mg at 2.09 Å and 1 In at 2.18 Å (of which 2 Mg are now 3.70 Å away, 1 In is now 5.00 Å away and 1 Sb is now 2.30 Å away), and lies 2.6 Å off the site, and one Sb atom has moved 0.8 Å off its site.", "At a charge of +3, HSE06 leaves a force of 1.3 eV/Å, net of any in the perfect cell, on an atom, so that state might gain up to some tenths of an eV by relaxing.", "At a charge of +2 and +3 it has moved so far that it is really an interstitial beside a vacancy. Only the nearest neighbours are listed, so longer bonds may be left out."]}, "run_times": {"this_property": ["Our DFT code, r²SCAN single point (16 atoms, 48 k-points): 11 s on 4 vCPUs (AMD EPYC).", "Our DFT code, HSE06 single point (16 atoms, 54 k-points): 61 s on 16 vCPUs (AMD EPYC).", "Our DFT code, r²SCAN single point with band energies (16 atoms, 108 k-points, bands at 4 k-points): 18 s on 4 vCPUs (AMD EPYC).", "Our DFT code, r²SCAN DFPT Γ-point phonons, permittivity and Born charges with their ground state (16 atoms, 72 k-points, 336-point k-mesh for the density and further k-points of its own for the field's response): 2.9 min on 16 vCPUs (AMD EPYC).", "pydefect, finite-size charge corrections, 25 runs: 2 to 3 s each on 4 vCPUs (AMD EPYC), summing to 64 s.", "Its runs, timed or not, include those on the perfect crystal, and the semilocal search for the defect's structures."]}}